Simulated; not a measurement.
{"material": "amorphous La₀.₆Y₀.₄O₁.₅ on GaN", "family": "amorphous insulators on GaN and silicon carbide", "design": {"channel": "GaN", "host": "La", "guest": "Y", "share": 0.4, "nitrogen": 0}, "what": "one cell of amorphous La₀.₆Y₀.₄O₁.₅", "formula": "La23Y15O57", "method": "Quenched from the melt with the learned potential PET-MAD, which also gave the vibrations, and relaxed with its cell in r²SCAN (our DFT code). The gap with vibrations is from one snapshot, so its difference from the gap at rest is noisy. A gap is at Γ. It passes over one filled level for every 20 anions, and up to as many empty ones that are spread over fewer than ten atoms. The optical permittivity is from r²SCAN in VASP.", "check_against_measurements": {"summary": "Barriers for holes were compared with 18 photoemission values from three groups, mostly of simple oxides on GaN. A change of insulator within one group's values was 0.63 eV off, against 1.03 eV for predicting no change, but among the metal oxides alone it was hardly better than predicting no change. Barriers for electrons failed the same check (1.6 eV off, no better than no change), and oxynitrides, the interface's own dipole and the other properties are unchecked.", "properties": {"barrier for holes": {"bar": "missed, with an error in a change of 0.63 eV, where 0.5 was allowed and predicting no change gives 1.03", "least_change_taken_as_resolved": "0.65 eV"}}, "failed": {"barrier for electrons": "an error in a change of 1.63 eV, against a bar of 0.50 and 1.60 for predicting no change"}}, "known_limit": "Against 12 measured cases on GaN and SiC, ten of this method's conduction edges were within about 0.8 eV, as often high as low. MgO's was about 3 eV too low, and that of an oxide of Al and Ti 1.5 eV too high. So a change in the barrier for electrons between insulators was no better than predicting none.", "caveats": ["By our own rule, a cell is partly crystallised if its cations' strongest Bragg peak is over half a perfect crystal's. Glassy ones have 0.15 to 0.4 of it, and some lie between.", "The hybrid's gaps of these glasses can miss those of real films by about 2 eV either way. Silica's is 9.9 eV against a measured 8.9 (Afanas'ev and Stesmans, 2000), and MgO's barriers on GaN are 2.3 eV for holes and 0.1 for electrons, against a measured 1.2 and 2.8 (Supardan and colleagues, 2019)."], "quench_ps": 13.8, "partly_crystallised": false, "density_g_cm3": 5.631, "optical_permittivity_zz": 4.037, "gap_ev": {"r2scan": 3.67, "hse06": 4.622, "dielectric_dependent_pbe0": 5.336, "dielectric_dependent_pbe0_with_vibrations": 5.261}, "cations": {"La": {"anions_around": 6.217, "median_bond_angstrom": 2.452}, "Y": {"anions_around": 5.733, "median_bond_angstrom": 2.271}}, "largest_force_left_ev_angstrom": 0.019, "structure_from_learned_potential": {"lattice_angstrom": [[11.673, 0.0, 0.0], [0.0, 11.673, 0.0], [0.0, 0.0, 11.673]], "sites_fractional": [["La", 0.1207, 0.0147, 0.4145], ["O", 0.4394, 0.3548, 0.5808], ["La", 0.9686, 0.6979, 0.6481], ["La", 0.3508, 0.327, 0.3906], ["O", 0.7708, 0.0187, 0.7873], ["La", 0.9091, 0.1021, 0.6416], ["La", 0.8131, 0.5947, 0.0036], ["O", 0.567, 0.0193, 0.0175], ["O", 0.0011, 0.6583, 0.0262], ["Y", 0.8846, 0.9187, 0.9064], ["O", 0.4168, 0.6434, 0.542], ["O", 0.3952, 0.4594, 0.8775], ["O", 0.7956, 0.2402, 0.2943], ["La", 0.9814, 0.7999, 0.2092], ["O", 0.204, 0.8808, 0.9545], ["La", 0.6134, 0.9667, 0.6549], ["O", 0.2893, 0.1413, 0.4571], ["La", 0.0228, 0.3089, 0.3225], ["O", 0.3196, 0.1568, 0.0971], ["O", 0.9507, 0.9542, 0.0783], ["O", 0.753, 0.7867, 0.9509], ["Y", 0.6812, 0.7101, 0.7767], ["O", 0.6026, 0.5399, 0.7304], ["Y", 0.6035, 0.8618, 0.1258], ["La", 0.5246, 0.5495, 0.1888], ["Y", 0.3082, 0.7921, 0.6138], ["O", 0.7265, 0.4271, 0.529], ["Y", 0.5758, 0.4209, 0.8969], ["O", 0.3616, 0.6434, 0.2785], ["O", 0.5639, 0.8879, 0.474], ["O", 0.0137, 0.8225, 0.8015], ["Y", 0.5461, 0.4962, 0.5476], ["O", 0.2266, 0.3187, 0.7404], ["O", 0.9333, 0.431, 0.1859], ["La", 0.1415, 0.0524, 0.076], ["O", 0.2938, 0.6932, 0.7785], ["O", 0.1534, 0.9191, 0.2207], ["O", 0.117, 0.325, 0.0078], ["Y", 0.4343, 0.0212, 0.4061], ["Y", 0.4252, 0.6598, 0.9095], ["O", 0.8257, 0.1749, 0.0465], ["O", 0.3131, 0.9586, 0.6935], ["La", 0.2906, 0.2844, 0.937], ["O", 0.1945, 0.4135, 0.277], ["O", 0.5182, 0.8081, 0.7857], ["La", 0.7637, 0.8707, 0.4181], ["O", 0.5058, 0.1886, 0.3247], ["O", 0.7163, 0.5093, 0.1816], ["Y", 0.4669, 0.7506, 0.3917], ["O", 0.5987, 0.7178, 0.2596], ["O", 0.5235, 0.45, 0.3627], ["O", 0.0922, 0.5603, 0.7434], ["La", 0.2998, 0.5011, 0.6972], ["O", 0.3201, 0.8665, 0.4323], ["O", 0.1446, 0.7221, 0.5557], ["O", 0.7642, 0.7931, 0.6297], ["O", 0.461, 0.9488, 0.2298], ["La", 0.8218, 0.5254, 0.3584], ["O", 0.5075, 0.087, 0.7889], ["La", 0.1875, 0.5968, 0.4055], ["O", 0.7285, 0.9494, 0.2343], ["O", 0.4476, 0.7937, 0.0341], ["O", 0.1234, 0.6699, 0.2358], ["O", 0.8359, 0.5953, 0.7811], ["La", 0.4071, 0.9503, 0.8929], ["Y", 0.7717, 0.427, 0.7167], ["O", 0.0501, 0.1381, 0.2364], ["La", 0.6578, 0.2269, 0.4529], ["Y", 0.7574, 0.3331, 0.1321], ["O", 0.5752, 0.2909, 0.0499], ["La", 0.1199, 0.5072, 0.1136], ["O", 0.9406, 0.9492, 0.3504], ["La", 0.365, 0.1683, 0.6636], ["La", 0.9548, 0.2655, 0.9201], ["O", 0.7545, 0.0631, 0.5242], ["O", 0.2623, 0.6297, 0.0184], ["La", 0.2887, 0.7879, 0.1586], ["O", 0.5919, 0.5878, 0.9786], ["O", 0.6463, 0.3009, 0.772], ["O", 0.2594, 0.1066, 0.8651], ["O", 0.2294, 0.4371, 0.5167], ["O", 0.0195, 0.2134, 0.5013], ["O", 0.9113, 0.2968, 0.7262], ["Y", 0.4899, 0.131, 0.1481], ["O", 0.9999, 0.0784, 0.8546], ["O", 0.0633, 0.9885, 0.608], ["O", 0.5202, 0.111, 0.5503], ["La", 0.0655, 0.3741, 0.6166], ["Y", 0.8658, 0.0716, 0.2099], ["La", 0.6662, 0.1477, 0.8972], ["O", 0.8678, 0.7075, 0.3565], ["Y", 0.142, 0.9776, 0.7812], ["O", 0.7879, 0.402, 0.9443], ["O", 0.9927, 0.4885, 0.4593], ["Y", 0.1349, 0.7007, 0.8906]]}, "structure_after_r2scan": {"lattice_angstrom": [[11.973, -0.19, 0.017], [-0.19, 11.605, -0.067], [0.017, -0.067, 11.551]], "sites_fractional": [["La", 0.1125, 0.0314, 0.4148], ["O", 0.4318, 0.3506, 0.5797], ["La", 0.9738, 0.6905, 0.6465], ["La", 0.3477, 0.3254, 0.3894], ["O", 0.7772, 0.0193, 0.7903], ["La", 0.9069, 0.0965, 0.6378], ["La", 0.8181, 0.5981, 0.0008], ["O", 0.5608, 0.0238, 0.0171], ["O", 0.0034, 0.6607, 0.0274], ["Y", 0.8908, 0.9196, 0.9054], ["O", 0.415, 0.6305, 0.5546], ["O", 0.3991, 0.4566, 0.8746], ["O", 0.7977, 0.2455, 0.2937], ["La", 0.989, 0.8009, 0.2124], ["O", 0.2042, 0.8861, 0.9557], ["La", 0.6148, 0.9635, 0.6522], ["O", 0.2928, 0.1351, 0.457], ["La", 0.0177, 0.3161, 0.3211], ["O", 0.3166, 0.1697, 0.102], ["O", 0.95, 0.9534, 0.0816], ["O", 0.7633, 0.7831, 0.943], ["Y", 0.6851, 0.7101, 0.7743], ["O", 0.611, 0.5356, 0.7329], ["Y", 0.5943, 0.8724, 0.1308], ["La", 0.5322, 0.5537, 0.1863], ["Y", 0.3114, 0.7893, 0.6141], ["O", 0.7196, 0.4187, 0.5274], ["Y", 0.5755, 0.4208, 0.8957], ["O", 0.3663, 0.6409, 0.2732], ["O", 0.5597, 0.8824, 0.4718], ["O", 0.0184, 0.823, 0.8007], ["Y", 0.5463, 0.4876, 0.5553], ["O", 0.2215, 0.3176, 0.7406], ["O", 0.9307, 0.4347, 0.1822], ["La", 0.1426, 0.0564, 0.0781], ["O", 0.2971, 0.6983, 0.7831], ["O", 0.1566, 0.9271, 0.2269], ["O", 0.1125, 0.3259, 0.0069], ["Y", 0.4311, 0.0123, 0.4049], ["Y", 0.4251, 0.6575, 0.9122], ["O", 0.8242, 0.1743, 0.045], ["O", 0.3114, 0.9574, 0.6887], ["La", 0.2834, 0.2896, 0.9359], ["O", 0.1894, 0.4161, 0.2768], ["O", 0.5235, 0.8059, 0.7852], ["La", 0.7575, 0.8657, 0.4105], ["O", 0.5023, 0.1906, 0.3245], ["O", 0.7175, 0.5096, 0.1839], ["Y", 0.473, 0.73, 0.4014], ["O", 0.6022, 0.7269, 0.2631], ["O", 0.5161, 0.4631, 0.3681], ["O", 0.0931, 0.5581, 0.7465], ["La", 0.2962, 0.5014, 0.6975], ["O", 0.3311, 0.8426, 0.4254], ["O", 0.1502, 0.718, 0.562], ["O", 0.7596, 0.7926, 0.6218], ["O", 0.4523, 0.9557, 0.2226], ["La", 0.8216, 0.5228, 0.3616], ["O", 0.5109, 0.0802, 0.7865], ["La", 0.1964, 0.5967, 0.4057], ["O", 0.7166, 0.966, 0.2384], ["O", 0.4469, 0.7924, 0.0378], ["O", 0.1283, 0.6743, 0.2407], ["O", 0.8372, 0.5953, 0.7762], ["La", 0.4062, 0.9466, 0.8895], ["Y", 0.7717, 0.422, 0.7167], ["O", 0.0458, 0.1439, 0.2362], ["La", 0.6579, 0.2202, 0.4479], ["Y", 0.7584, 0.3348, 0.1293], ["O", 0.5789, 0.2926, 0.0502], ["La", 0.1187, 0.5116, 0.1126], ["O", 0.9336, 0.9514, 0.3492], ["La", 0.372, 0.1658, 0.6643], ["La", 0.9532, 0.2643, 0.9198], ["O", 0.7525, 0.0622, 0.5226], ["O", 0.2598, 0.6285, 0.016], ["La", 0.2941, 0.7936, 0.17], ["O", 0.5904, 0.5888, 0.9802], ["O", 0.6419, 0.2986, 0.77], ["O", 0.2694, 0.1079, 0.8617], ["O", 0.2253, 0.4333, 0.5159], ["O", 0.0213, 0.2105, 0.4963], ["O", 0.9057, 0.2914, 0.7233], ["Y", 0.4834, 0.1393, 0.1457], ["O", 0.0101, 0.0791, 0.8611], ["O", 0.0621, 0.9919, 0.6083], ["O", 0.5204, 0.1052, 0.5476], ["La", 0.0643, 0.3725, 0.6206], ["Y", 0.8648, 0.0728, 0.2103], ["La", 0.6665, 0.1464, 0.8971], ["O", 0.864, 0.7074, 0.3485], ["Y", 0.1442, 0.9809, 0.7784], ["O", 0.7863, 0.4029, 0.9398], ["O", 0.9871, 0.4932, 0.4718], ["Y", 0.1389, 0.7053, 0.8921]]}, "run_times": ["r²SCAN and HSE06 on the channel's crystal in our DFT code (4 atoms): 11 s on 16 vCPUs (Intel Xeon).", "melt, quench and vibrations of the glass with PET-MAD, 6 runs (95 atoms): 1,026 to 1,241 s each on 4 vCPUs (AMD EPYC, Intel Xeon).", "r²SCAN relaxation of the glass in our DFT code, 6 runs (95 atoms): 117 to 526 s each on 16 vCPUs (AMD EPYC).", "levels of the glass in our DFT code, once with HSE06 and twice with dielectric-dependent PBE0, 6 runs (95 atoms): 269 to 451 s each on 16 vCPUs (AMD EPYC).", "melt and quench of the insulator on the channel with PET-MAD, 10 runs (277 atoms): 645 to 2,089 s each on 16 vCPUs (AMD EPYC, Intel Xeon).", "r²SCAN relaxation of the stack in our DFT code, 10 runs (367 atoms): 422 to 1,436 s each on 16 vCPUs (AMD EPYC, Intel Xeon)."]}